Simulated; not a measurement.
{"material": "amorphous In₆₀Sn₂₄Si₁₆ oxide", "nominal_atomic_percent": {"In": 22.22, "O": 62.96, "Si": 5.93, "Sn": 8.89}, "how_its_cells_were_made": "The learned potential PET-MAD-S 1.6 cooled 6 melts of about 99 atoms (starting temperature 3400 to 4200 K) at 76 to 250 K/ps, with its pressure corrected to DFT's, to 45% of their starting temperature, and then to 300 K in a few ps. VASP, in r²SCAN+rVV10 without spin, then relaxed each glass's atoms and volume at 0 K. Springs kept the hot anions from pairing. So fast a quench leaves more disorder than a real glass has, and the composition may really crystallise or unmix.", "cells": 6, "density": {"method": "The volume that VASP's r²SCAN+rVV10 gave after the learned potential's quench.", "known_error": "It was 4% from the measured density (root mean square) in 45 oxide glasses and dense films.", "g_per_cm3": 6.1}, "thermal_conductivity": {"method": "Calculated by the harmonic theory of Allen and Feldman, in r²SCAN+rVV10 without spin, by our plane-wave PAW DFT code. That relaxed each cell's atoms again at its volume, to 0.003 eV/Å, and found its force constants by perturbation theory, at 500 eV and Γ. They were interpolated to 4×4×4 wavevectors, with the long-ranged forces of the Born charges. A mode's diffusivity sums its couplings to the others by the heat flux, and we gave that sum's delta function a Gaussian's standard deviation of 1.1 to 1.2 meV, which is four spacings of the lower half of the modes. The modes have Bose–Einstein statistics, and the structure is frozen at every temperature. Anharmonicity, the long free paths of sound waves, any electrons' heat and a film's interfaces are left out.", "known_error": "It usually reads low, and it failed its check on films. For about 55 bulk oxide glasses at room temperature, it gave a median 0.8 of the measured value, and 0.65 to 1.1 for eight in ten. About a quarter of those were measured as diffusivities, which we multiplied by our own heat capacities. For 19 oxide and nitride films the median was 0.8 too, but that range was 0.5 to 1.6, and it predicted the changes between one laboratory's films no better than assuming none. In–Zn and In–Ga–Zn oxides read 0.45 to 0.75, and no oxide of Hf or Zr could be checked. Other temperatures are nearly unchecked, and the cold values can be much lower still, as Si₃N₄'s was at 100 K.", "numerical_tests": "In tests on three to fourteen oxide cells each, other k-points, a higher cutoff or HSE06 moved the value at 300 K by under 2%. Twice the atoms moved Al₂O₃'s by 2%, and SiO₂'s by −1 ± 8%. VASP's force constants, with our own sum, agreed within 3% in two cells.", "at_300_k_w_per_m_k": 0.682, "its_standard_error_over_the_cells": 0.009, "by_cell_at_300_k_w_per_m_k": {"1": 0.683, "2": 0.691, "3": 0.646, "4": 0.696, "5": 0.706, "6": 0.668}, "thermal_diffusivity_at_300_k_mm2_per_s": 0.287, "by_temperature_w_per_m_k": {"100 K": 0.39, "150 K": 0.508, "200 K": 0.588, "250 K": 0.643, "300 K": 0.682, "400 K": 0.729, "500 K": 0.755, "600 K": 0.771}}, "minimum_thermal_conductivity": {"method": "Cahill and Pohl's formula, for comparison, with the speeds of sound from Voigt's averages of VASP's r²SCAN+rVV10 elastic constants. For those a learned potential proposed how the ions follow a strain.", "known_error": "For about 75 oxides and nitrides, the value at 300 K was a median 1.0 times the measured one, and 0.7 to 1.6 for eight in ten. Such cells' Young's moduli average about a fifth under the measured ones, so the speeds are probably a tenth low.", "longitudinal_and_transverse_speeds_km_per_s": [4.93, 2.5], "at_300_k_w_per_m_k": 0.9, "at_high_temperature_w_per_m_k": 1.0}, "thermodynamics": {"method": "Our harmonic sums over the same r²SCAN+rVV10 modes of our DFT code, at constant volume.", "known_error": "They weren't checked against measurements. They leave out anharmonicity, expansion, the glass transition and the configurational entropy.", "heat_capacity_j_per_g_k": {"100 K": 0.169, "150 K": 0.247, "200 K": 0.308, "250 K": 0.355, "300 K": 0.389, "400 K": 0.434, "500 K": 0.461, "600 K": 0.477}, "vibrational_entropy_at_300_k_j_per_k_and_mole_of_atoms": 20.3, "zero_point_energy_mev_per_atom": 70.1}, "vibrations": {"method": "Our sums over the same harmonic r²SCAN+rVV10 modes and Allen–Feldman diffusivities of our DFT code, with the cells pooled. A participation ratio is 1 where all atoms share a mode's energy equally.", "known_error": "They weren't checked against measurements. In four cells of various glasses, VASP's wavenumbers agreed within about 5 cm⁻¹ (root mean square). So small a cell describes the lowest band poorly, and overstates a localised mode's participation ratio.", "columns": ["per cent of the modes", "their mean diffusivity in mm²/s", "per cent of the conductivity at 300 K", "their mean participation ratio at Γ", "per cent of the infrared intensity at Γ, by the Born charges of every cell"], "by_wavenumber_per_cm": {"0 to 100": [10.3, 0.528, 25.1, 0.24, 1.1], "100 to 200": [19.7, 0.373, 32.8, 0.33, 6.0], "200 to 300": [15.7, 0.239, 15.6, 0.37, 12.6], "300 to 400": [12.1, 0.185, 8.3, 0.27, 13.3], "400 to 500": [12.1, 0.205, 7.9, 0.26, 19.5], "500 to 600": [12.3, 0.21, 7.0, 0.25, 16.5], "600 to 700": [7.9, 0.141, 2.5, 0.14, 7.9], "700 to 800": [2.9, 0.048, 0.3, 0.06, 3.2], "800 to 900": [3.2, 0.05, 0.2, 0.05, 6.8], "900 to 1000": [3.0, 0.083, 0.3, 0.05, 10.0], "1000 to 1100": [1.0, 0.044, 0.0, 0.03, 3.2]}}, "dielectric_response": {"method": "Perturbation theory in r²SCAN+rVV10 by our DFT code, on a shifted 2×2×2 mesh, with the ions' part from the harmonic modes at Γ. One soft mode can dominate that part in a cell, so these are medians over every cell.", "known_error": "These weren't themselves checked against measurements. In 356 oxide cells both constants were a median 2% above those of a method in VASP, whose static constant erred by about 25% against measured oxides. That one was 1.6 to 1.8 times too high for five of nine films with much La or Zr, and only 0.4 to 0.6 of the four highest measured constants, those of Nb₂O₅, SrTa₂O₆, LaLuO₃ and a bismuth borate.", "electronic_dielectric_constant": 3.99, "static_dielectric_constant": 13.4, "mean_born_charges_e": {"In": 3.27, "O": -2.03, "Si": 3.31, "Sn": 3.99}}, "notes_on_the_results": {"remarks": ["1 of the 6 melts showed Bragg peaks at first, and ended amorphous only when cooled again, faster."]}, "run_times": ["r²SCAN+rVV10 relaxation, perturbation theory with a field and Allen–Feldman sums in our DFT code, 6 runs (97 to 100 atoms): 553 to 727 s each on 16 vCPUs (AMD EPYC)."]}